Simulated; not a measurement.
{"formula": "V2Ni9Pd", "space_group": "P4/mmm", "property": "magnetic moments under pressure", "method": {"name": "r²SCAN, from cells of slightly less and more volume with the shape and atoms relaxed, at 0 K", "program": "dft", "known_error": "In our tests of r²SCAN on three strongly magnetic metals, the net moment's fall with pressure was within 12% of the measured one in two of them, but three times too small in YFe₂, and in 29 crystals whose d ln m/d ln V was 1 or more, another meta-GGA found no magnetic order in half, and typically differed by a factor of two in the rest."}, "caution": "The crystal's structure or ground state is in some doubt; see the notes after the results.", "values": {"log_moment_slope_with_log_volume": 8.17, "hydrostatic_bulk_modulus_GPa": 224}, "structure": {"cell": {"a": 3.544, "c": 10.611}, "sites": [["V", "2g", 0, 0, 0.3298], ["Ni", "1c", 0.5, 0.5, 0], ["Ni", "2e", 0, 0.5, 0.5], ["Ni", "2h", 0.5, 0.5, 0.339], ["Ni", "4i", 0, 0.5, 0.1779], ["Pd", "1a", 0, 0, 0]], "relaxed_in": "r²SCAN", "starting_structure": "a calculated one from the Alexandria database"}, "ground_state": {"method": "r²SCAN", "program": "dft", "energy_above_hull_meV_per_atom": 34, "magnetic_order": "antiferromagnetic"}, "notes_on_the_results": {"notes": ["With 2% less and more volume (steps of 0.02 in ln V), and the shape and atoms relaxed, in the same magnetic order, the pressure changes by +4.70 and −4.27 GPa, which is a bulk modulus of 224 GPa. Each 1% of volume changes a by 0.32% and c by 0.35%.", "The integral of the spin density's size, which is 0.06 μB per atom, changes by −18.56% when squeezed and by +14.12% when stretched, so d ln m/d ln V is 8.17.", "The remaining notes are on the crystal's structure and ground state.", "Only some starts reach its moments, and DFT often gives such a metal moments that the real one lacks, so this one's may not be real."]}, "run_times": {"this_property": ["r²SCAN relaxation in a fixed cell, 6 runs (24 atoms, 336 k-points, spin-polarised): from 1.9 min (2 steps) to 3.2 min (3 steps) on 16 vCPUs (Intel Xeon), summing to 15 min."]}}